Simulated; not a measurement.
{"formula": "NbMnCoRu", "space_group": "F-43m", "property": "magnetic ground state among collinear orders", "method": {"name": "r²SCAN", "program": "dft", "known_error": "On metals of V to Ni other than oxides and halides in our tests, it told rightly whether a magnet has a net moment or is an antiferromagnet in 82 of 96, made strong magnets' net moments 14% too large on average, and gave moments to 13 of 22 that have no magnetic order. Its competing phases and elements may have used any of our builds. Put on one zero, their energies agreed within 0.13 meV per atom in nine of ten, but about one magnetic run in fifty ended in another state."}, "notes": ["The moments are spins alone, and a site's is that within a sphere whose radius is about 0.4 of its atom's shortest bond.", "The polarisation is averaged over about 0.1 eV.", "Moments that are too large can reverse the polarisation's sign, as they do in iron.", "r²SCAN puts the magnetic metals Cr, Fe and Co too low in energy beside many of their compounds, so one that has been made can seem unstable, most of all where that element is among its competing phases.", "In our tests r²SCAN made most magnetic metals' net moments too large, a few by over half. A weak moment can be several times too large, and even a large one may not be real."], "caution": "Some of these results are doubtful; see the notes after them.", "values": {"magnetic_order": "ferromagnetic", "kind_of_order_is_decided_in_this_method": true, "net_moment_μB_per_formula_unit": 5.04, "magnetisation_T": 1.04, "site_moments_μB": {"Nb": -0.18, "Mn": 3.72, "Co": 1.39, "Ru": 0.35}, "spin_polarisation_at_fermi_level_percent": 57, "list_of_orders": [{"order": "parallel spins", "energy_meV_per_magnetic_atom": 0}, {"order": "spins opposed in 1/4 of the Co–Mn pairs at 2.64 Å, half of the Co–Co pairs at 4.31 Å and 7/12 of the Co–Mn pairs at 5.05 Å", "energy_meV_per_magnetic_atom": 84}, {"order": "spins opposed in 1/4 of the Co–Mn pairs at 2.64 Å, half of the Co–Co pairs at 4.31 Å and 3/4 of the Co–Mn pairs at 5.05 Å", "energy_meV_per_magnetic_atom": 89}]}, "structure": {"cell": {"a": 6.093}, "sites": [["Nb", "4a", 0, 0, 0], ["Mn", "4b", 0.5, 0.5, 0.5], ["Co", "4c", 0.25, 0.25, 0.25], ["Ru", "4d", 0.75, 0.75, 0.75]], "relaxed_in": "r²SCAN", "starting_structure": "a calculated one from the Alexandria database"}, "ground_state": {"method": "r²SCAN", "program": "dft", "energy_above_hull_meV_per_atom": 28}, "notes_on_the_results": {"notes": ["By their coarse meshes of k-points, the list's energies can be several meV off.", "This is the lowest state found from nine collinear starts. The list's distances and energies, per Mn or Co atom, are from rougher runs with fewer k-points, on the structure relaxed from parallel spins. With the two compared states relaxed and with the full k-points, the best other state of short period (spins opposed in 1/4 of the Co–Mn pairs at 2.64 Å, half of Co–Co at 4.31 Å and 3/4 of Co–Mn at 5.05 Å) lies 79 meV per Mn or Co atom higher. An order that turns over less often, as with two layers up and two down, or unevenly, as with one spin in four, lies closer to parallel spins, at +73 meV per Mn or Co atom with the full k-points, but isn't counted as the best other state. The list leaves out further states, from +92 up."]}}